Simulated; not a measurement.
{"formula": "LaPdSb", "space_group": "P6_3mc", "property": "relaxed structure and formation energy", "method": {"name": "r²SCAN+rVV10", "program": "dft"}, "notes": ["The values with spin–orbit coupling rest on a further run, with no atom moved. All the others leave it out.", "The hull is built from a list of measured and predicted phases of these elements, in the same method. Most of those were relaxed by a learned potential and then loosely by DFT, which in a few left the potential's cell as it was.", "In our tests the cohesive energies of 22 transition metals missed by 0.4 eV per atom on average, and a compound carries its elements' errors in proportion.", "The states at the Fermi level are averaged over about 0.1 eV.", "The formation energy is relative to double hcp La, fcc Pd (ferromagnetic in r²SCAN+rVV10, unlike the real metal; the moments lower that metal by about 10 meV per Pd atom) and rhombohedral Sb.", "The relaxed crystal is itself among the listed phases, one from the Materials Project."], "structure": {"cell": {"a": 4.611, "c": 8.185}, "sites": [["La", "2a", 0, 0, 0], ["Pd", "2b", "1/3", "2/3", 0.2287], ["Sb", "2b", "1/3", "2/3", 0.7588]], "relaxed_in": "r²SCAN+rVV10", "before_relaxation": {"source": "a calculated one from the Alexandria database", "space_group": "P6_3mc", "cell": {"a": 4.653, "c": 8.157}, "sites": [["La", "2a", 0, 0, 0], ["Pd", "2b", "1/3", "2/3", 0.2179], ["Sb", "2b", "1/3", "2/3", 0.7629]]}}, "values": {"formation_energy_eV_per_atom": -1.265, "energy_above_hull_meV_per_atom": 0, "cohesive_energy_eV_per_atom": 5.09, "band_gap_eV": 0.0, "states_at_fermi_level_per_eV_per_atom": 0.13, "unenhanced_sommerfeld_coefficient_mJ_per_K2_per_mol_of_atoms": 0.3, "density_g_per_cm3": 8.09, "volume_Å3_per_atom": 25.12, "magnetic_order": "none", "formation_energy_with_spin_orbit_eV_per_atom": -1.263, "band_gap_with_spin_orbit_eV": 0.0, "states_at_fermi_level_with_spin_orbit_per_eV_per_atom": 0.13, "dimensions_of_bonding": 3, "is_polar": true, "nearest_neighbours_Å": {"Pd–Sb": 2.67, "La–Pd": 3.25}, "neighbours": {"La": "6 Pd (3 at 3.25 and 3 at 3.47 Å) and 6 Sb (3 at 3.31 and 3 at 3.40 Å)", "Pd": "3 Sb at 2.67 Å and 6 La (3 at 3.25 and 3 at 3.47 Å)", "Sb": "3 Pd at 2.67 Å and 6 La (3 at 3.31 and 3 at 3.40 Å)"}, "lowest_mixture_of_other_formulas": [{"formula": "La3Pd7Sb4", "space_group": "C2/m", "share_of_atoms": 0.448, "formation_energy_eV_per_atom": -0.961, "structure_is_from": "Alexandria"}, {"formula": "LaSb", "space_group": "Fm-3m", "share_of_atoms": 0.402, "formation_energy_eV_per_atom": -1.52, "structure_is_from": "the Materials Project"}, {"formula": "La8Pd24Sb", "space_group": "Pm-3m", "share_of_atoms": 0.151, "formation_energy_eV_per_atom": -0.851, "structure_is_by_analogy": true}], "energy_above_that_mixture_meV_per_atom": -96}, "notes_on_the_results": {"notes": ["DFT reaches this structure both by itself and after a learned potential has taken the relaxation's first steps. No distortion of lower symmetry was looked for, except any that an order of spins or orbitals brings, so the crystal may be unstable against one.", "Another structure of this formula, one from the Materials Project in space group P6_3/mmc, lies 2 meV per atom above the crystal, which counts as a tie, and has nearly the same volume.", "No lower state came from starting with parallel spins.", "It has no gap, as the valence and conduction bands overlap, by at least 0.24 eV.", "With spin–orbit coupling it has no gap, as the valence and conduction bands overlap by at least 0.20 eV. Without it there is none, as they overlap by at least 0.24 eV. The two overlaps come from different k-points, so a change in them needn't all be the coupling's."], "on_the_method": {"known_error": "On compounds with a large volume per atom in our tests, it missed measured formation enthalpies by 0.06 eV per atom and volumes by 1.7% on average. Its competing phases and elements may have used any of our builds. Put on one zero, their energies agreed within 0.13 meV per atom in nine of ten, but about one magnetic run in fifty ended in another state."}}, "run_times": {"relaxation_and_ground_state": ["The learned potential PET-MAD, first guess at the structure, which DFT may not use (6 atoms): 12 s on 4 vCPUs (Intel Xeon).", "r²SCAN+rVV10 single point, 6 runs (6 atoms): from 8 s (320 k-points, light settings) to 16 s (726 k-points) on 4 vCPUs, summing to 68 s.", "r²SCAN+rVV10 relaxation, 2 runs (6 atoms): 15 s (144 k-points, 4 steps) and 24 s (320 k-points, 7 steps) on 4 vCPUs (AMD EPYC).", "r²SCAN+rVV10 single point with band energies, 2 runs (6 atoms, 405 k-points): 13 s (bands at 13 k-points) and 28 s (bands at 128 k-points) on 4 vCPUs (AMD EPYC).", "r²SCAN+rVV10 single point with band energies (6 atoms, 405 k-points, bands at 383 k-points): 17 s on 16 vCPUs (AMD EPYC).", "r²SCAN+rVV10 single point with density of states (6 atoms, 196 k-points, 1,568-point k-mesh for the density of states): 21 s on 4 vCPUs (AMD EPYC).", "r²SCAN+rVV10+SOC single point with density of states (6 atoms, 196 k-points, 1,568-point k-mesh for the density of states): 20 s on 16 vCPUs (AMD EPYC).", "r²SCAN+rVV10+SOC single point with band energies (6 atoms, 196 k-points, bands at 11 k-points): 11 s on 16 vCPUs (AMD EPYC).", "Together these used 25 vCPU-minutes."]}}